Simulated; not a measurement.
{"formula": "C", "space_group": "Fd-3m", "property": "infrared spectrum", "method": {"name": "r²SCAN, from the harmonic vibrations at Γ and the Born charges", "program": "dft", "known_error": "In our tests of r²SCAN on 200 measured infrared and Raman lines of 41 crystals, half of the frequencies were within 1.6% and nine in ten within 7%, soft ones worst, but no intensity was compared with a measurement."}, "notes": ["The remaining notes are on the crystal's structure and ground state.", "A real form can lie above another if it is made at high pressure or temperature. DFT can also misrank two forms, as r²SCAN puts rutile above anatase, and hcp Co above bcc.", "The gap in r²SCAN is typically 20 to 30% too narrow, by our tests."], "caution": "The crystal's structure or ground state is in some doubt; see the notes after the results.", "structure": {"origin_choice": 2, "cell": {"a": 3.56}, "sites": [["C", "8a", 0.125, 0.125, 0.125]], "relaxed_in": "r²SCAN", "starting_structure": "a measured one from the Crystallography Open Database"}, "values": {"infrared_active_lines": 0, "strongest_line_cm-1": null, "its_intensity_km_per_mol": null, "total_intensity_km_per_mol": 0.0, "highest_polar_longitudinal_frequency_cm-1": null, "lines": [{"frequency_cm-1": 1324, "symmetry": "T2g", "relative_intensity": null, "raman_active": true}]}, "measured": ["The measured highest Raman-active phonon that isn't an LO mode is about 1332 cm⁻¹, by Raman scattering, on a single crystal (Guzman et al., arXiv:2206.12000, 2022).", "A measured frequency includes anharmonicity, which a harmonic one leaves out, and a mode that the measurement doesn't see can lie higher."], "ground_state": {"method": "r²SCAN", "program": "dft", "energy_above_hull_meV_per_atom": 113, "magnetic_order": "none"}, "notes_on_the_results": {"notes": ["By symmetry, the optical modes are T2g, seen in Raman spectra alone.", "The measured lines, matched by symmetry and order, are from Shi et al. (PMC8659058; at 300 K).", "No line absorbs infrared light.", "The lines are at their harmonic, transverse frequencies. Stability away from Γ wasn't calculated. Intensities are areas, averaged over directions and for a mole of the formula as it's written. A relative one has the largest as 100, and is null where symmetry forbids the line.", "The remaining notes are on the crystal's structure and ground state.", "Another structure of this formula, a measured one (COD 1200018) in space group R-3m, whose strongest bonds, judged by their lengths, form layers, lies 113 meV per atom below the crystal."]}, "run_times": {"this_property": ["r²SCAN DFPT Γ-point phonons, permittivity and Born charges with their ground state (2 atoms, 9×9×9 k-mesh, 10×10×10 k-mesh for the field's response in a reduced basis): 6 s on 4 vCPUs (Intel Xeon)."]}}